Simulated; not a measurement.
{"formula": "TiCr2", "space_group": "P6_3/mmc", "property": "the elastic constants, and the bulk, shear and Young's moduli, in HSE06", "method": {"name": "small strains in HSE06, starting from the crystal as relaxed in HSE06", "program": "dft", "run_in": "HSE06", "as_run": ["There are no reliable elastic constants in HSE06. The change in r²SCAN's energies between the two k-meshes doesn't fit a stress that is linear in the strain, so it can't correct for the coarse k-mesh."], "in_general": "The crystal is relaxed in HSE06, with D3 dispersion if its ground state is in HSE06+D3 or has layers, chains or molecules, and strained slightly along each independent direction, in its magnetic order. Each cell's atoms are relaxed on a coarse k-mesh, and r²SCAN's change of stress on a fine one corrects for that, except in magnetic, correlated or nearly gapless insulators. The moduli are Hill's means at 0 K. The DFT code relaxes the crystal and each strained cell's atoms, and gives the stresses. Our own scripts combine them and fit the constants.", "caveats": ["Those differ slightly, which adds to the error of any difference between the runs, and can by itself fail a check."]}, "caution": "Some of these results are doubtful; see the notes after them.", "structure": {"cell": {"a": 5.498, "c": 7.582}, "sites": [["Ti", "4f", "1/3", "2/3", 0.0738], ["Cr", "2a", 0, 0, 0], ["Cr", "6h", 0.8299, 0.6598, 0.25]], "relaxed_in": "HSE06", "starting_structure": "a measured one from the Crystallography Open Database"}, "values": {"bulk_modulus_in_HSE06_in_GPa": null, "shear_modulus_in_HSE06_in_GPa": null, "Young's_modulus_in_HSE06_in_GPa": null}, "notes_on_the_results": {"notes": ["There are no reliable elastic constants in HSE06. The change in r²SCAN's energies between the two k-meshes doesn't fit a stress that is linear in the strain, so it can't correct for the coarse k-mesh.", "A linear fit to the stresses all the same gives, in GPa, C₁₁ = 160, C₁₂ = 31.6, C₁₃ = 39.4, C₃₃ = 101, C₄₄ = 31.9 (atoms relaxed under strains of about 2%, x along a and y in the plane of a and b). Hill's mean of those gives a bulk modulus of 70.0 GPa and a shear modulus of 43.9 GPa. These numbers may be far off, and don't count as results."]}, "run_times": {"this_calculation": ["r²SCAN relaxation in a fixed cell for the elastic constants, 5 runs (12 atoms, 968 k-points, spin-polarised): from 87 s (4 steps) to 10 min (5 steps) on 16 vCPUs, summing to 22 min.", "HSE06 relaxation in a fixed cell for the elastic constants, 5 runs (12 atoms, 3×3×3 k-mesh, spin-polarised): from 1.7 min (4 steps) to 4.7 min (5 steps) on 16 vCPUs, summing to 17 min.", "r²SCAN single point for the elastic constants, 9 runs (12 atoms, spin-polarised): from 7 s (3×3×3 k-mesh) to 16 s (48 k-points) on 4 vCPUs (AMD EPYC), summing to 1.8 min.", "r²SCAN single point for the elastic constants, 5 runs (12 atoms, 968 k-points, spin-polarised): 29 to 94 s each on 16 vCPUs, summing to 4.8 min.", "HSE06 single point for the elastic constants, 4 runs (12 atoms, 48 k-points, spin-polarised): 2.0 to 6.0 min each on 16 vCPUs, summing to 14 min.", "Together these used 15 vCPU-hours."]}}